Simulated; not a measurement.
{"formula": "TiCr2", "space_group": "Fd-3m", "property": "plasma frequency and Fermi velocity", "method": {"name": "r²SCAN", "program": "The DFT code and BoltzTraP2 26.3.1", "known_error": "In our tests on 28 metals, its plasma frequencies missed the measured ones by 13% in the median and were mostly too high, most of all in the magnets Fe and FeSn, at 1.7 and 2.6 times the measured."}, "notes": ["BoltzTraP2 interpolated the bands from 104 irreducible k-points. The sums over the Fermi surface are at 300 K, without spin–orbit coupling. The plasma frequency is Drude's, unscreened. All electrons are taken to have one mean free path λ, which isn't calculated. Correlations that make electrons heavier are left out.", "The remaining notes are on the crystal's structure and ground state.", "r²SCAN puts the magnetic metals Cr, Fe and Co too low in energy beside many of their compounds, so one that has been made can seem unstable, most of all where that element is among its competing phases."], "structure": {"origin_choice": 2, "cell": {"a": 6.823}, "sites": [["Ti", "8a", 0.125, 0.125, 0.125], ["Cr", "16d", 0.5, 0.5, 0.5]], "relaxed_in": "r²SCAN", "starting_structure": "a calculated one from the Materials Project"}, "values": {"plasma_frequency_eV": 4.27, "rms_fermi_velocity_1e5_m_per_s": 4.53, "resistivity_times_mean_free_path_1e-16_ohm_m2": 13.0}, "ground_state": {"method": "r²SCAN", "program": "dft", "energy_above_hull_meV_per_atom": 82, "magnetic_order": "none"}, "run_times": {"this_property": ["r²SCAN single point with band energies, 3 runs (6 atoms, 8×8×8 k-mesh): from 5 s (bands at 45 k-points) to 13 s (bands at 320 k-points) on 4 vCPUs (Intel Xeon), summing to 25 s.", "BoltzTraP2, band interpolation and Boltzmann transport, 2 runs (6 atoms, 7 bands): 6 s (45 irreducible k-points) and 7 s (104 irreducible k-points) on 4 vCPUs (Intel Xeon).", "Together these used 2.5 vCPU-minutes."]}}